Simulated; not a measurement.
{"formula": "VCo", "space_group": "Pm-3m", "property": "plasma frequency and Fermi velocity", "method": {"name": "r²SCAN", "program": "The DFT code and BoltzTraP2 26.3.1", "known_error": "In our tests on 28 metals, its plasma frequencies missed the measured ones by 13% in the median and were mostly too high, most of all in the magnets Fe and FeSn, at 1.7 and 2.6 times the measured."}, "notes": ["BoltzTraP2 interpolated the bands from 670 irreducible k-points. The sums over the Fermi surface are at 300 K, without spin–orbit coupling. The plasma frequency is Drude's, unscreened. All electrons are taken to have one mean free path λ, which isn't calculated. Correlations that make electrons heavier are left out.", "These are the figures of the magnetic order that is given, and can change much with that order.", "The remaining notes are on the crystal's structure and ground state.", "r²SCAN can give a metal moments that are too large, or that the real one lacks, and can choose the wrong order."], "caution": "The crystal's structure or ground state is in some doubt; see the notes after the results.", "values": {"plasma_frequency_eV": 3.49, "rms_fermi_velocity_1e5_m_per_s": 3.67, "resistivity_times_mean_free_path_1e-16_ohm_m2": 15.8, "spin_polarisation_of_current_percent": 30}, "structure": {"cell": {"a": 2.889}, "sites": [["V", "1a", 0, 0, 0], ["Co", "1b", 0.5, 0.5, 0.5]], "relaxed_in": "r²SCAN", "starting_structure": "a calculated one from the Open Quantum Materials Database"}, "ground_state": {"method": "r²SCAN", "program": "dft", "energy_above_hull_meV_per_atom": 0, "magnetic_order": "ferromagnetic"}, "notes_on_the_results": {"notes": ["The mean plasma frequency is 2.81 eV for the majority spin and 2.07 eV for the minority spin, which add in squares. In these sums the two spins have 0.34 and 0.08 states per eV and atom, with root-mean-square velocities of 3.28 and 5.01 × 10⁵ m/s. With one relaxation time, the current's spin polarisation is 30%, in favour of the majority spin.", "The remaining notes are on the crystal's structure and ground state.", "The crystal's relaxation moved far from the starting structure.", "The crystal's relaxation began in space group P4/mmm with 2 atoms in the primitive cell, and ended within 0.03 Å of the higher symmetry of space group Pm-3m."]}, "run_times": {"this_property": ["r²SCAN single point with band energies, 5 runs (2 atoms, 8,192 k-points, spin-polarised): from 15 s (bands at 280 k-points) to 23 s (bands at 670 k-points) on 4 vCPUs (Intel Xeon), summing to 92 s.", "BoltzTraP2, band interpolation and Boltzmann transport, 3 runs (2 atoms, 9 bands): from 11 s (110 irreducible k-points) to 17 s (670 irreducible k-points) on 4 vCPUs (Intel Xeon), summing to 39 s.", "Together these used 8.7 vCPU-minutes."]}}